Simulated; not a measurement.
{"formula": "NiRh4CuAl2", "space_group": "P4/mmm", "property": "Bader charges", "method": {"name": "r²SCAN, with Bader's analysis of the density", "program": "our DFT code", "known_error": "In our tests on over 100 crystals, our DFT code's and VASP's mean charges of an element differed by 0.01 e in the median, and by about 0.3 e at most, in perchlorates, where our DFT code's match a calculation with all the electrons."}, "notes": ["Sites are numbered by element in the order of the structure's list, and are given only where an element's atoms differ by 0.05 e or more.", "A Bader charge is not an oxidation state: in a salt it's usually smaller, and in an alloy it also counts how the atoms share the space.", "Our own script averages the atoms' charges, and gives any maximum of the density on a bond between two like atoms of a non-metal or metalloid to those atoms.", "Electrons between the atoms, as in an electride, count as an atom's unless the density has a maximum there.", "The remaining notes are on the crystal's structure and ground state.", "r²SCAN can give a metal moments that are too large, or that the real one lacks, and can choose the wrong order."], "values": {"mean_charges_e": {"Ni": 0.28, "Rh": -1.12, "Cu": 0.18, "Al": 2.01}, "charges_of_unlike_sites_e": {"Al1": 1.98, "Al2": 2.05}, "mean_basin_volumes_Å3": {"Ni": 10.2, "Rh": 18.0, "Cu": 10.4, "Al": 5.3}}, "structure": {"cell": {"a": 4.177, "c": 5.922}, "sites": [["Ni", "1a", 0, 0, 0], ["Rh", "4i", 0, 0.5, 0.2474], ["Cu", "1d", 0.5, 0.5, 0.5], ["Al", "1b", 0, 0, 0.5], ["Al", "1c", 0.5, 0.5, 0]], "relaxed_in": "r²SCAN", "starting_structure": "a calculated one from the Open Quantum Materials Database"}, "ground_state": {"method": "r²SCAN", "program": "our DFT code", "energy_above_hull_meV_per_atom": 33, "magnetic_order": "ferromagnetic"}, "run_times": {"this_property": ["Our DFT code, r²SCAN single point with Bader charges (8 atoms, 1,152 k-points, spin-polarised): 92 s on 4 vCPUs (AMD EPYC)."]}}